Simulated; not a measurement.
{"material": "amorphous La₆₈Zr₃₂ oxide", "family": "amorphous high-κ oxides", "design": {"base": "La", "second": "Zr", "second_percent": 32, "third": null, "third_percent": 0, "fourth": null, "fourth_percent": 0, "nitrogen": 0}, "nominal_atomic_percent": {"La": 25.56, "O": 62.41, "Zr": 12.03}, "method": "One cell of this glass, which learned potentials quenched from the melt and DFT then relaxed. One cell's values scatter about the glass's. Springs kept the hot anions from pairing. So fast a quench leaves more disorder than a real glass has, and the composition may really crystallise or unmix. VASP then calculated the cells in r²SCAN+rVV10 at one k-point, without spin. A cell counts as relaxed if no force is over 0.15 eV/Å. A learned potential proposes how the ions follow a strain or a field, and directions in which it slides are pinned. That can leave one cell's modulus a fifth too high. The moduli are Voigt's averages, an upper bound. Neighbours are counted within 1.32 times the cation's usual distance to its three nearest anions, and their means are over the cations. The mean bond length averages each kind of bond's median. The formation energy is from the elements' crystals and molecules, whose runs had their own cutoff and k-meshes, with no correction. The electrons' responses are plain r²SCAN's. The spectrum is of independent electrons on a finer mesh, with the empty bands raised by HSE06's shift. Tauc's line is fitted where α is 30,000 to 200,000 per cm, and no gap is given where it ends well below the cells' lowest transitions. The index is at 633 nm, from ε∞ in a finite field, with that spectrum's dispersion.", "check_against_measurements": {"summary": "Against measurements on dense films and bulk glasses of oxides and oxynitrides, this method's mean error, and its root-mean-square error in a change, were: density 1% low and 5% (45 cases); Young's modulus 18% low and 21% (29 cases); index 1% high and 3% (34 cases); dielectric constant κ 3% low and 37% (76 cases); Tauc gap 13% low and 23% (31 cases, and 1 with no value). Over amorphous materials of all sorts, they were 1% high and 2% for 50 bond lengths, and 1% high and 13% for 53 coordination numbers. No formation energy or thermal conductivity was compared.", "properties": {"density": {"bar": "met", "least_change_taken_as_resolved": "12%"}, "Young's modulus": {"bar": "missed, with an error in a change of 21% (23% among films), against a bar of 11% and 64% for predicting no change", "least_change_taken_as_resolved": "26%"}, "refractive index": {"bar": "missed, with an error in a change of 4.1% among films, against a bar of 3.5% and 19% for predicting no change", "least_change_taken_as_resolved": "7%"}, "dielectric constant κ": {"bar": "missed, with an error in a change of 37% (45% among films), against a bar of 15% and 90% for predicting no change", "least_change_taken_as_resolved": "57%"}, "Tauc gap": {"bar": "missed, with an error in a change of 23%, against a bar of 9% and 39% for predicting no change", "least_change_taken_as_resolved": "26%"}, "mean bond length": {"bar": "missed, with an error in a change of 2.7% among films, against a bar of 2% and 22% for predicting no change", "least_change_taken_as_resolved": "4%"}, "mean coordination number": {"bar": "missed, with an error in a change of 13% (15% among films), against a bar of 10% and 69% for predicting no change", "least_change_taken_as_resolved": "17%"}}}, "known_limit": "In the comparison with measurements, five of nine films with much La or Zr had a calculated κ of 1.6 to 1.8 times the measured one, though two of LaLuO₃ had a third too little. So a rise in κ that comes from adding either may not be real.", "atoms_in_the_cell": {"La": 26, "O": 63, "Zr": 12}, "density_g_per_cm3": 5.844, "youngs_modulus_gpa": 97.191, "mean_coordination": 6.316, "mean_bond_length_angstrom": 2.355, "formation_energy_ev_per_atom": -3.672, "static_dielectric_constant": 22.753, "refractive_index": 2.075, "tauc_gap_ev": 5.144, "bulk_modulus_gpa": 85.264, "shear_modulus_gpa": 37.095, "electronic_dielectric_constant": 4.169, "hse06_gap_between_levels_at_gamma_ev": 4.977, "failures": [], "structure_from_the_learned_potential": {"cubic_cell_side_angstrom": 11.848, "positions_angstrom": {"La": [[5.693, 2.007, 2.577], [2.756, 2.989, 11.149], [2.305, 9.555, 8.93], [2.241, 7.118, 0.072], [6.721, 5.384, 6.686], [7.537, 1.623, 6.786], [11.51, 7.573, 7.386], [11.05, 8.406, 10.828], [8.529, 4.383, 3.648], [9.84, 10.64, 8.19], [9.106, 0.738, 2.581], [5.755, 7.981, 11.04], [0.393, 0.012, 11.141], [8.013, 10.979, 11.269], [11.771, 6.482, 3.505], [11.349, 9.548, 2.138], [11.228, 3.763, 0.837], [6.222, 2.888, 10.41], [2.2, 0.594, 2.338], [3.056, 6.115, 8.503], [3.435, 0.419, 5.652], [5.411, 6.885, 3.019], [2.881, 8.545, 5.045], [3.436, 4.322, 4.743], [8.501, 9.255, 4.756], [0.772, 1.892, 7.615]], "O": [[1.364, 4.824, 11.494], [8.965, 5.572, 7.696], [0.852, 6.742, 9.672], [9.827, 7.966, 3.248], [5.268, 0.97, 7.021], [4.131, 1.753, 9.5], [10.347, 10.951, 3.886], [3.989, 10.672, 10.323], [8.109, 4.075, 9.972], [3.776, 2.006, 3.834], [1.18, 2.586, 2.01], [11.346, 2.786, 5.866], [4.424, 7.039, 0.899], [0.395, 7.465, 1.383], [6.921, 7.748, 6.042], [3.22, 6.519, 4.015], [8.697, 1.289, 8.864], [8.401, 3.569, 6.027], [4.521, 11.738, 2.077], [4.455, 4.322, 9.789], [0.677, 8.907, 4.139], [0.164, 2.424, 10.543], [10.067, 5.571, 1.966], [6.252, 3.209, 7.898], [2.13, 7.802, 7.18], [4.888, 9.831, 7.682], [9.738, 7.717, 9.087], [4.72, 9.29, 3.666], [10.227, 5.538, 5.016], [4.887, 2.196, 0.396], [5.851, 10.051, 0.411], [4.272, 4.923, 6.921], [7.335, 11.095, 3.843], [9.479, 9.054, 0.716], [7.706, 2.201, 3.574], [2.809, 11.811, 8.051], [11.313, 0.053, 6.949], [7.188, 8.542, 2.49], [10.409, 4.933, 10.573], [6.733, 6.912, 8.814], [2.833, 2.508, 6.49], [2.064, 3.738, 8.853], [7.379, 5.863, 2.306], [2.654, 0.646, 0.043], [7.217, 9.563, 9.61], [10.248, 10.837, 10.502], [1.01, 0.809, 4.449], [9.548, 2.069, 0.043], [7.134, 0.304, 1.355], [8.002, 6.913, 11.473], [1.101, 4.455, 4.1], [0.128, 5.329, 7.501], [0.046, 11.714, 1.456], [0.024, 9.449, 8.688], [10.837, 3.269, 8.426], [10.379, 2.807, 2.975], [3.64, 7.731, 9.989], [7.834, 10.342, 6.925], [1.948, 10.531, 5.83], [5.822, 4.791, 4.433], [1.2, 9.515, 11.245], [10.506, 9.383, 6.182], [6.138, 0.416, 10.339]], "Zr": [[6.068, 10.297, 2.514], [9.633, 2.717, 9.99], [8.54, 6.147, 9.637], [4.738, 11.699, 8.734], [0.296, 4.737, 9.552], [8.712, 7.234, 1.626], [4.182, 3.085, 7.962], [6.664, 8.913, 7.739], [11.829, 10.755, 5.327], [0.242, 2.688, 3.985], [10.259, 4.384, 6.665], [4.694, 11.842, 11.828]]}}, "structure_relaxed_by_dft": {"cubic_cell_side_angstrom": 11.753, "positions_angstrom": {"La": [[5.746, 2.316, 2.425], [2.635, 2.687, 10.819], [2.378, 9.771, 8.598], [2.321, 6.778, 0.178], [6.6, 5.271, 7.131], [7.681, 1.661, 6.27], [11.297, 7.445, 7.558], [11.129, 7.872, 10.826], [8.524, 4.463, 3.611], [9.605, 10.429, 8.153], [9.203, 0.659, 2.82], [5.472, 8.152, 10.821], [0.501, 11.348, 10.979], [8.015, 10.503, 11.391], [0.415, 6.501, 3.883], [11.628, 9.413, 2.133], [11.159, 4.139, 0.849], [6.38, 2.912, 10.23], [2.221, 0.694, 2.368], [2.884, 5.986, 8.377], [3.99, 0.135, 5.439], [5.354, 6.83, 3.047], [3.241, 8.491, 5.282], [3.413, 4.107, 4.611], [8.697, 9.019, 4.548], [0.799, 1.633, 7.301]], "O": [[1.413, 4.624, 11.239], [9.134, 5.975, 7.625], [0.859, 6.494, 9.545], [10.126, 7.839, 3.059], [5.728, 0.476, 6.84], [4.33, 1.409, 9.253], [10.385, 10.661, 3.886], [4.206, 10.535, 10.025], [7.343, 4.77, 9.353], [4.0, 1.914, 3.845], [1.301, 2.718, 2.208], [10.658, 2.622, 5.648], [4.484, 7.027, 0.896], [0.497, 6.364, 1.622], [5.76, 7.459, 5.884], [3.084, 6.52, 4.032], [8.53, 1.05, 8.329], [8.158, 3.955, 5.988], [4.675, 0.14, 1.979], [4.249, 4.166, 9.566], [1.138, 9.041, 4.138], [11.556, 2.557, 10.685], [9.343, 5.442, 1.542], [6.126, 2.988, 7.636], [1.991, 7.798, 7.13], [4.634, 9.838, 7.388], [9.481, 8.164, 9.199], [4.66, 9.866, 3.918], [10.319, 5.46, 4.896], [4.834, 2.25, 0.221], [5.728, 10.067, 0.46], [4.171, 4.743, 6.75], [7.467, 11.058, 4.038], [9.735, 9.024, 0.643], [7.673, 2.183, 3.774], [1.467, 0.359, 9.047], [11.045, 11.65, 6.824], [7.245, 8.813, 2.311], [10.259, 5.488, 10.396], [6.568, 7.213, 8.69], [3.008, 2.082, 6.417], [1.867, 3.479, 8.656], [7.635, 6.558, 3.314], [2.634, 0.473, 0.065], [6.91, 9.948, 9.157], [9.948, 11.646, 10.378], [0.875, 0.82, 4.473], [8.562, 2.618, 11.168], [7.504, 0.103, 1.457], [7.766, 7.237, 11.438], [1.116, 4.291, 4.537], [0.138, 5.194, 7.404], [0.081, 11.639, 1.536], [0.078, 9.445, 9.131], [10.528, 3.188, 8.373], [10.294, 2.91, 2.74], [3.456, 7.631, 9.877], [7.954, 9.571, 6.653], [2.081, 10.681, 6.248], [5.441, 4.507, 3.307], [1.146, 9.024, 0.116], [10.705, 9.069, 6.083], [6.399, 0.434, 10.499]], "Zr": [[6.148, 10.486, 2.6], [9.716, 1.885, 9.838], [8.469, 6.348, 9.657], [5.548, 11.441, 8.748], [0.139, 4.477, 9.425], [8.671, 7.331, 1.649], [4.125, 2.932, 7.88], [6.338, 8.708, 7.354], [0.147, 10.59, 5.335], [0.113, 2.68, 3.989], [10.114, 4.405, 6.62], [4.68, 0.074, 11.66]]}}, "run_times": ["melt and quench on the learned potential PET-MAD-S 1.6 (with VASP's single points, to correct its pressure), 6 runs (96 to 101 atoms): 7,356 to 13,930 s each on 4 vCPUs (AMD EPYC).", "r²SCAN+rVV10 relaxation in VASP, 6 runs (96 to 101 atoms): 693 to 10,953 s each on 16 vCPUs (AMD EPYC, Intel Xeon).", "r²SCAN response to a field in VASP, 4 runs (96 to 101 atoms): 2,155 to 4,112 s each on 16 vCPUs (AMD EPYC, Intel Xeon).", "r²SCAN+rVV10 force constants in VASP, 4 runs (96 to 101 atoms): 1,029 to 2,439 s each on 16 vCPUs (AMD EPYC).", "r²SCAN+rVV10 elastic constants in VASP, 6 runs (96 to 101 atoms): 1,828 to 4,863 s each on 16 vCPUs (AMD EPYC, Intel Xeon).", "HSE06 levels in VASP, 4 runs (96 to 101 atoms): 378 to 626 s each on 16 vCPUs (AMD EPYC, Intel Xeon).", "r²SCAN optical spectrum in VASP, 4 runs (96 to 101 atoms): 1,249 to 2,004 s each on 16 vCPUs (AMD EPYC, Intel Xeon).", "r²SCAN response to a field in VASP (again, by damped steps, as the Born charges had missed their sum rule) (101 atoms): 2,587 s on 16 vCPUs (Intel Xeon)."]}